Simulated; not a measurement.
{"step": "Rh(CH2CHCH2)* → Rh* + CH2CHCH2*", "covered_by": "Si*, 24 in the cell, or 15.2 a nm²", "face": "MnP-type RhSi(011)", "about": "Part of a network of reactions for the thermal atomic layer deposition of RhSi on itself. The slab was cut from the crystal at rev-vdW-DF2's lattice (a = 5.570, b = 3.107, c = 6.393 Å), and is 7.0 Å thick, with its lowest 50% of atoms held and Si outermost. In rev-vdW-DF2 it had the lowest surface energy of 38 endings of 9 low-index faces that aren't polar, each in its smallest cell, at chemical potentials midway between those of the film's equilibria with its two neighbouring solids. In rev-vdW-DF2's tests of this slab with Cl, CO and an adatom, a finer k-mesh than the energies' moved an energy of adsorption by up to 0.02 eV (1.2%), and more held layers by 0.05 eV (3.8%), where the percentages are of those energies' mean size. The film is taken to be this form of the crystal, though it may grow in another, or be amorphous.", "method": "Plane-wave PAW DFT in our DFT code. rev-vdW-DF2 made the structures and vibrations, from starts that learned potentials proposed, and r²SCAN+rVV10, optB88-vdW and RPBE are single points on those structures. optB88-vdW is close kin to rev-vdW-DF2, so their agreement shows little. RPBE has no dispersion, so it binds large fragments too weakly, to the slab and to each other. A star marks what is adsorbed. Energies are electronic, with no zero-point energy unless they say so. PET-MAD ran with D3 dispersion. The slab is Rh48Si48, with its lowest 48 atoms held, in a cell of 1.58 nm² by 27.5 Å, with a dipole correction. Its k-mesh is 2×2 shifted for structures and 2×2 shifted for energies, which are extrapolated from a Gaussian smearing of 0.2 eV. Each energy had a search for lower electronic states. rev-vdW-DF2's also tested for a magnet, and the other methods have spin only where it found one. In a bond or a structure the slab's atoms are marked (s) and the layer's (l), and z is from the slab's highest atom under the layer alone. Atoms count as bonded within 1.22 times the sum of their covalent radii plus 0.1 Å, and hollows of different stacking aren't told apart. Wavenumbers are with the slab held still, so by the reduced mass the stretch of a bond to one of its atoms is too low, by up to about half where that atom is much the lighter. The layer is held still too, so the stretch of a heavy atom's bond to one of its light atoms can be several times too low. The layer serves as the surface. Its atoms stay near their places in the lowest arrangement found in which all touch the slab, and none of the slab's moves by over about 1.8 Å. Each energy is taken against that layer alone. Whatever the equation names is added to the whole layer. Whether such a layer would form, or last at a process's temperature, isn't tested here. Each reactant and product is at its lowest found, in a cell of its own with the whole layer.", "the_layer_alone_in_rev-vdW-DF2": {"copies_by_their_bonds": {"Si to 2 Rh and 1 Si": 8, "Si to 1 Si": 7, "Si to 1 Rh and 1 Si": 5, "Si to 1 Rh and 2 Si": 4}, "contacts_of_bonding_length_between_copies": {"Si–Si": 34}}, "search": "The learned potential PET-MAD began 32 scans, and refined the lowest. DFT tried 4 of its lowest paths, and a lower one may exist. Moves between sites are taken to be faster than the step.", "known_errors": ["Against 15 barriers of small molecules on Ru, Rh, Ir and NiAl, derived from measurements (three are those of functionals that match molecular beams, one of them RPBE), the mean absolute error was 0.41 eV (46% of the mean size) in rev-vdW-DF2, 0.50 (55%) in r²SCAN+rVV10, 0.35 (39%) in optB88-vdW and 0.16 (18%) in RPBE. On average rev-vdW-DF2 put the 7 from the gas 0.56 eV (77%) too low, the 5 splittings on the surface 0.29 eV (31%) too low and the 3 recombinations 0.28 eV (22%) too high. In rev-vdW-DF2, 29 differences between them of over 0.2 eV (0.87 on average) were 58% off, and 86% had the right sign. So rev-vdW-DF2 missed our pass mark (0.2 eV and 25%, with differences under 50% off and 85% right in sign). RPBE met it. Trends between faces are barely tested. No measured case had a halogen, a precursor or a large ligand, or was on Mo or a silicide.", "In all 26 whole reactions that were checked against tabulated enthalpies (of metal halides, carbonyls and RuO₄), all four methods put the way from the gaseous precursor to the film too far uphill, by a mean 1.6 to 1.9 eV a molecule (47% to 57% of the mean size). Their spread doesn't show this error, and how it's shared among the steps is unknown.", "That check is of clean faces. Among spectators only two values were checked, water's binding among O on Ru and CO's barrier to burning among O on Rh (with 0.44 of a layer, against the measured 0.5), and the mean absolute error was 0.18 eV (20% of the mean size) in rev-vdW-DF2, 0.33 (37%) in r²SCAN+rVV10, 0.18 (21%) in optB88-vdW and 0.27 (30%) in RPBE. These are too few for a pass.", "A lower arrangement may exist. A fragment that is no step's reactant has seldom had such a start.", "Of 161 random states and tops on covered faces, a search twice as long from another seed found one lower by over 0.1 eV for 29 (18%), by 1.12 eV at most, and only a higher one for 25. It found one for 1 of the 2 that had none.", "In 14 random cases with no spin in the narrower cells, VASP's r²SCAN+rVV10 gave the saddles' heights over their two ends within 0.008 eV of this program's on average (1.0% of their mean size), and 0.04 eV at worst."], "outcome": "The top is a saddle that was converged on DFT's forces, with a negative curvature along its mode. DFT relaxations from its two sides gave the structures before and after it. Those could stop at 0.05 eV/Å, so either may be a shelf and no true minimum.", "top_above_the_reactants_eV": {"covered": {"rev-vdW-DF2": 0.49, "r²SCAN+rVV10": 0.82, "optB88-vdW": 0.41, "RPBE": 0.3, "range": "0.52 eV, 103% of their mean size (0.41 eV without RPBE)"}, "clean": {"rev-vdW-DF2": 1.04, "r²SCAN+rVV10": 1.14, "optB88-vdW": 0.99, "RPBE": 1.18}}, "top_above_the_products_eV": {"covered": {"rev-vdW-DF2": 0.6, "r²SCAN+rVV10": 0.91, "optB88-vdW": 0.49, "RPBE": 0.38, "range": "0.53 eV, 89% of their mean size (0.42 eV without RPBE)"}, "clean": {"rev-vdW-DF2": 0.27, "r²SCAN+rVV10": 0.29, "optB88-vdW": 0.29, "RPBE": 0.41}}, "reaction_energy_eV": {"covered": {"rev-vdW-DF2": -0.11, "r²SCAN+rVV10": -0.09, "optB88-vdW": -0.08, "RPBE": -0.08, "range": "0.03 eV, of values near zero (0.03 eV without RPBE)", "signs": "agree"}, "clean": {"rev-vdW-DF2": 0.77, "r²SCAN+rVV10": 0.86, "optB88-vdW": 0.7, "RPBE": 0.77}}, "rise_of_the_top_from_the_clean_face_eV": {"rev-vdW-DF2": -1.19, "r²SCAN+rVV10": -1.17, "optB88-vdW": -1.16, "RPBE": -1.42, "range": "0.26 eV, 21% of their mean size (0.03 eV without RPBE)", "signs": "agree"}, "rates": {"about": "By transition-state theory, at kT/h over the highest in free energy of the top and the two sides, with no tunnelling, diffusion or count of equivalent paths. Where two fragments meet, a constant is per site, and is to be multiplied by both coverages. The adsorbate's atoms vibrate harmonically on a rigid slab, with imaginary modes and those under 50 cm⁻¹ raised to that, which understates the entropy of what is loosely bound. They leave out the layer's own vibrations and the entropy of its arrangements.", "°C": [200, 300, 400], "forward": {"rev-vdW-DF2_zero_point_change_to_the_top_eV": -0.03, "rev-vdW-DF2_prefactor_over_the_top_at_300_°C_per_s": "1.0e+13", "log10_rate_constant_per_s": {"rev-vdW-DF2": [8.1, 9.0, 9.6], "r²SCAN+rVV10": [4.5, 6.0, 7.1], "optB88-vdW": [8.9, 9.6, 10.2], "RPBE": [10.1, 10.6, 11.0], "range": [5.6, 4.6, 3.9], "range_without_RPBE": [4.4, 3.6, 3.1]}}, "backward": {"rev-vdW-DF2_zero_point_change_to_the_top_eV": -0.02, "rev-vdW-DF2_prefactor_over_the_top_at_300_°C_per_s": "1.0e+14", "log10_rate_constant_per_s": {"rev-vdW-DF2": [7.8, 9.0, 9.8], "r²SCAN+rVV10": [4.5, 6.2, 7.4], "optB88-vdW": [9.0, 9.9, 10.6], "RPBE": [10.1, 10.9, 11.4], "range": [5.6, 4.7, 4.0], "range_without_RPBE": [4.5, 3.7, 3.2]}}}, "in_rev-vdW-DF2": {"apart": {"Rh(CH2CHCH2)*": "Rh to 5 Si", "Rh*": "Rh to 1 Rh and 5 Si", "CH2CHCH2*": "C to 1 Si (×3)"}, "along_the_path": {"before": {"eV_against_the_top_on_the_structures_mesh": -0.33, "parting_Rh1–C2_Å": 2.29, "bonded": "Rh to 5 Si; C to 1 Si"}, "top": {"eV_against_the_top_on_the_structures_mesh": 0.0, "parting_Rh1–C2_Å": 3.5, "bonded": "Rh to 5 Si; C to 1 Si"}, "after": {"eV_against_the_top_on_the_structures_mesh": -0.02, "parting_Rh1–C2_Å": 4.06, "bonded": "Rh to 1 Rh and 5 Si; C to 1 Si"}}, "at_the_top": {"bonds_to_the_slab_Å": {"Rh1–Si(l)": [2.32, 2.35, 2.38, 2.49], "Rh1–Si(s)": [2.34], "C7–Si(l)": [1.93]}, "own_bonds_Å": {"C2–H3": 1.09, "C2–H4": 1.09, "C2–C5": 1.34, "C5–H6": 1.1, "C5–C7": 1.49, "C7–H8": 1.1, "C7–H9": 1.1}, "bader_charge_e": -1.55, "bader_charges_e": {"Rh1": -0.95, "C2": -0.06, "H3": 0.02, "H4": 0.03, "C5": -0.04, "H6": 0.02, "C7": -0.61, "H8": 0.02, "H9": 0.02}, "work_function_eV": {"the_layer_alone": 4.76, "with_it": 4.65}, "wavenumbers_cm-1": "20 53 104 118 130 173 186 213 392 481 673 745 885 917 973 1004 1095 1167 1282 1380 1410 1621 2933 2986 3031 3038 3129", "structure_Å": "Rh1 0.00 0.00 1.97; C2 0.27 0.11 5.46; H3 -0.79 0.08 5.22; H4 0.66 1.02 5.92; C5 1.07 -0.93 5.19; H6 2.14 -0.86 5.45; C7 0.64 -2.18 4.50; H8 -0.46 -2.29 4.49; H9 1.08 -3.09 4.95; Si(s) -1.17 -0.18 -0.05; Si(l) -2.07 1.17 1.91; Si(l) 0.94 2.10 1.65; Si(l) 2.23 -0.20 1.26; Si(l) 1.21 -2.06 2.66"}}, "notes": ["The clean face's top is no saddle."], "doubts": ["Some of these results are doubtful; see the notes after them."], "notes_on_the_results": {"doubts": ["On a rigid slab the saddle has no imaginary mode, so its lowest one is left out of the rates.", "The top moves an atom of the slab or the layer by 1.26 Å, so it doesn't simply lie on the face as that was cut."]}, "run_times": ["a search for a fragment's layers with the learned potential PET-MAD (132 atoms): 6,828 s on 16 vCPUs (AMD EPYC).", "anneals by molecular dynamics, and relaxations with a learned potential, and not DFT (120 atoms): 67 s on one shared H100.", "relaxations with a learned potential, and not DFT (120 atoms): 1 s on one shared H100.", "rev-vdW-DF2 relaxation of a slab in our DFT code, 5 runs (120 atoms): 104 to 324 s each on 16 vCPUs (AMD EPYC, Intel Xeon).", "rev-vdW-DF2 single point on a slab in our DFT code, with a search for lower electronic states, 4 runs (120 to 129 atoms): 88 to 897 s each on 16 vCPUs (AMD EPYC, Intel Xeon).", "a search for a fragment's poses with the learned potential PET-MAD (129 atoms): 664 s on 16 vCPUs (AMD EPYC).", "a search for a step's saddles with the learned potential PET-MAD (129 atoms): 1,777 s on 16 vCPUs (Intel Xeon).", "rev-vdW-DF2 search for a saddle and its ends in our DFT code, with the learned potential PET-MAD choosing the steps (129 atoms): 5,065 s on 16 vCPUs (Intel Xeon).", "r²SCAN+rVV10 single point on a slab in our DFT code, with a search for lower electronic states, 2 runs (120 to 129 atoms): 185 to 208 s each on 16 vCPUs (AMD EPYC).", "optB88-vdW single point on a slab in our DFT code, with a search for lower electronic states, 2 runs (120 to 129 atoms): 79 to 111 s each on 16 vCPUs (Intel Xeon).", "RPBE single point on a slab in our DFT code, with a search for lower electronic states, 2 runs (120 to 129 atoms): 33 to 87 s each on 16 vCPUs (AMD EPYC, Intel Xeon).", "rev-vdW-DF2 force constants of an adsorbate by finite differences in our DFT code, 2 runs (129 atoms): 709 to 2,176 s each on 16 vCPUs (AMD EPYC, Intel Xeon)."]}